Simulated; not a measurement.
{"formula": "Cu2CoF6", "space_group": "P-1", "property": "magnetic ground state among collinear orders", "method": {"name": "r²SCAN+U (U = 3 eV on Cu and 2.3 eV on Co)", "program": "dft", "known_error": "On oxides and halides with a U in our tests, it told rightly whether a magnet has a net moment or is an antiferromagnet in 158 of 184, missed measured ordered moments by 0.3 μB on average, and gave an order to 10 of 11 that really have none. Its competing phases and elements may have used any of our builds. Put on one zero, their energies agreed within 0.13 meV per atom in nine of ten, but about one magnetic run in fifty ended in another state."}, "notes": ["The moments are spins alone, and a site's is that within a sphere whose radius is about 0.4 of its atom's shortest bond.", "A label such as Cu1 counts that element's sites, in the structure's order.", "In our tests on five chlorides and bromides, the gap in r²SCAN with a U was up to 1.5 eV too narrow. We have tested no fluoride, whose gap may be several eV too narrow.", "Where Cu is beyond divalent, the gap and the moments can be false: r²SCAN with a U gave both to LaCuO₃, whose films are paramagnetic metals (Wang et al., arXiv:2504.07369, 2025).", "With a U, an order of the d orbitals can distort a crystal far more than it really does."], "caution": "Some of these results are doubtful; see the notes after them.", "structure": {"cell": {"a": 4.955, "b": 6.749, "c": 6.757, "alpha": 98.56, "beta": 102.58, "gamma": 103.27}, "sites": [["Cu", "2i", 0.1051, 0.0406, 0.2366], ["Cu", "2i", 0.3896, 0.7636, 0.9577], ["Co", "2i", 0.2541, 0.5975, 0.4043], ["F", "2i", 0.0709, 0.1859, 0.0105], ["F", "2i", 0.1398, 0.8609, 0.4148], ["F", "2i", 0.1653, 0.5813, 0.6971], ["F", "2i", 0.3347, 0.3022, 0.4174], ["F", "2i", 0.3563, 0.5848, 0.1372], ["F", "2i", 0.4268, 0.9913, 0.8136]], "relaxed_in": "r²SCAN+U (U = 3 eV on Cu and 2.3 eV on Co)", "starting_structure": "a calculated one from the Alexandria database"}, "values": {"magnetic_order": "antiferromagnetic", "kind_of_order_is_decided_in_this_method": false, "net_moment_μB_per_formula_unit": 0.0, "site_moments_μB": {"Cu1": [0.77, -0.77], "Cu2": [0.78, -0.78], "Co": [2.6, -2.6], "F6": [0.09, -0.09], "F3": [0.05, -0.05]}, "list_of_orders": [{"order": "spins opposed in all of the Cu–Cu pairs at 3.05 Å, all at 3.17 Å, none at 3.22 Å, all of the Co–Cu pairs at 3.49 Å and half at 3.63 Å", "energy_meV_per_magnetic_atom": -19.5}, {"order": "the ground state's order (spins opposed in half of the Cu–Cu pairs at 3.05 Å, half at 3.17 Å, none at 3.22 Å, all of the Co–Cu pairs at 3.49 Å and 3/4 at 3.63 Å)", "energy_meV_per_magnetic_atom": -19.3}, {"order": "Co opposed to Cu (spins opposed in none of the Cu–Cu pairs at 3.05 Å, none at 3.17 Å, none at 3.22 Å, all of the Co–Cu pairs at 3.49 Å and all at 3.63 Å)", "energy_meV_per_magnetic_atom": -19.0}, {"order": "parallel spins", "energy_meV_per_magnetic_atom": 0}]}, "ground_state": {"method": "r²SCAN+U", "program": "dft", "energy_above_hull_meV_per_atom": 87}, "notes_on_the_results": {"notes": ["By their coarse meshes of k-points, the list's energies can be several meV off.", "The crystal's structure is within 0.1 Å of space group C2/c.", "The crystal's relaxation began in space group C2/c with 18 atoms in the primitive cell, and didn't keep that symmetry.", "The magnetic order is undecided, since the lowest states are too close to rank with confidence. One of them has a net moment of 1.0 μB per formula unit, and the values are for another. Spins are opposed in all of the Cu1–Cu1 pairs at 3.06 Å and in none of the Co–Co pairs at 3.15 Å.", "This is the lowest state found from 19 collinear starts. The list's distances and energies, per Cu or Co atom, are from rougher runs with fewer k-points, on the structure relaxed from parallel spins. With the two compared states relaxed and with the full k-points, this state lies 22 meV per Cu or Co atom below parallel spins. The order that is lowest in the list was relaxed too, and ended clearly higher. The list leaves out further states, from −18.7 up.", "The electrons with a U may settle in several states, and this is the lowest that a search found in this cell. The orbitals with a U have less symmetry than the starting structure, and the atoms were free to follow."]}}